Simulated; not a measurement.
{"formula": "Mg2Ga8Al", "space_group": "P4/mmm", "property": "Bader charges", "method": {"name": "r²SCAN, with Bader's analysis of the density", "program": "our DFT code", "known_error": "In our tests on over 100 crystals, our DFT code's and VASP's mean charges of an element differed by 0.01 e in the median, and by about 0.3 e at most, in perchlorates, where our DFT code's match a calculation with all the electrons."}, "notes": ["Sites are numbered by element in the order of the structure's list, and are given only where an element's atoms differ by 0.05 e or more.", "A Bader charge is not an oxidation state: in a salt it's usually smaller, and in an alloy it also counts how the atoms share the space.", "Our own script averages the atoms' charges, and gives any maximum of the density on a bond between two like atoms of a non-metal or metalloid to those atoms.", "Electrons between the atoms, as in an electride, count as an atom's unless the density has a maximum there."], "structure": {"cell": {"a": 4.091, "c": 11.937}, "sites": [["Mg", "2g", 0, 0, 0.3275], ["Ga", "2e", 0, 0.5, 0.5], ["Ga", "2h", 0.5, 0.5, 0.317], ["Ga", "4i", 0, 0.5, 0.1484], ["Al", "1a", 0, 0, 0]], "relaxed_in": "r²SCAN", "starting_structure": "a calculated one from the Alexandria database"}, "values": {"mean_charges_e": {"Mg": 1.58, "Ga": -0.53, "Al": 1.06}, "charges_of_unlike_sites_e": {"Ga1": -0.53, "Ga2": -0.6, "Ga3": -0.49}, "mean_basin_volumes_Å3": {"Mg": 6.2, "Ga": 21.8, "Al": 12.7}}, "ground_state": {"method": "r²SCAN", "program": "our DFT code", "energy_above_hull_meV_per_atom": 90, "magnetic_order": "none"}, "run_times": {"this_property": ["Our DFT code, r²SCAN single point with Bader charges (11 atoms, 432 k-points): 22 s on 4 vCPUs (AMD EPYC)."]}}